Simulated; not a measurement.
{"material": "amorphous Sb₃₇Ge₂₃Te₄₀", "family": "selector and phase-change alloys", "design": {"base": "Te", "second": "Sb", "second_percent": 37, "third": "Ge", "third_percent": 23, "fourth": null, "fourth_percent": 0}, "nominal_atomic_percent": {"Ge": 23.0, "Sb": 37.0, "Te": 40.0}, "method": "One cell of this glass, which learned potentials quenched from the melt and DFT then relaxed. One cell's values scatter about the glass's. The melts were cooled under a load, which was chosen to bring six trial glasses near their measured densities. So fast a quench leaves more disorder than a real glass has, and the composition may really crystallise or unmix. VASP then calculated the cells in r²SCAN+rVV10 at one k-point, without spin. A cell counts as relaxed if no force is over 0.15 eV/Å. A learned potential proposes how the ions follow a strain or a field, and directions in which it slides are pinned. That can leave one cell's modulus a fifth too high. The moduli are Voigt's averages, an upper bound. Neighbours are counted within 0.4 Å of the sum of their covalent radii but not across four-membered rings, and their means are over the atoms. The mean bond length averages each kind of bond's median. The formation energy is from the elements' crystals and molecules, whose runs had their own cutoff and k-meshes, with no correction. The electrons' responses are plain r²SCAN's. The spectrum is of independent electrons on a finer mesh, with the empty bands raised by HSE06's shift. Tauc's line is fitted where α is 100,000 to 400,000 per cm. The index is at 1550 nm, from that spectrum alone. The index leaves out the defects' absorption, below the Tauc gap or under 0.25 eV in r²SCAN. A nearly gapless cell's index can be a fifth from the others'.", "check_against_measurements": {"summary": "Against measurements on chalcogenide films and glasses, this method's mean error, and its root-mean-square error in a change, were: density 3% low and 4% (32 cases, and 1 with no value); Young's modulus 14% low and 20% (32 cases); index 7% high and 11% (18 cases); dielectric constant κ 4% high and 24% (8 cases, and 2 with no value); Tauc gap 22% low and 29% (27 cases). Over amorphous materials of all sorts, they were 1% high and 2% for 50 bond lengths, and 1% high and 13% for 53 coordination numbers. Between like materials the Tauc gap did no better than predicting no change. There were too few cases to judge dielectric constant κ. No formation energy or thermal conductivity was compared.", "properties": {"density": {"bar": "met", "least_change_taken_as_resolved": "10%"}, "Young's modulus": {"bar": "missed, with an error in a change of 20%, against a bar of 13% and 44% for predicting no change", "least_change_taken_as_resolved": "22%"}, "refractive index": {"bar": "missed, with an error in a change of 11%, against a bar of 3.5% and 22% for predicting no change", "least_change_taken_as_resolved": "13%"}, "mean bond length": {"bar": "missed, with an error in a change of 2.7% among films, against a bar of 2% and 22% for predicting no change", "least_change_taken_as_resolved": "4%"}, "mean coordination number": {"bar": "missed, with an error in a change of 13% (15% among films), against a bar of 10% and 69% for predicting no change", "least_change_taken_as_resolved": "17%"}}, "failed": {"Tauc gap, between like materials": "an error in a change of 29%, against a bar of 9% and 24% for predicting no change"}}, "atoms_in_the_cell": {"Ge": 23, "Sb": 38, "Te": 41}, "density_g_per_cm3": 5.773, "youngs_modulus_gpa": 25.697, "mean_coordination": 2.922, "mean_bond_length_angstrom": 2.784, "formation_energy_ev_per_atom": 0.072, "bulk_modulus_gpa": 21.39, "shear_modulus_gpa": 9.885, "failures": [], "structure_from_the_learned_potential": {"cubic_cell_side_angstrom": 14.716, "positions_angstrom": {"Ge": [[5.256, 5.144, 6.487], [2.659, 10.541, 2.265], [6.953, 3.371, 6.916], [13.934, 4.004, 11.382], [6.418, 4.559, 2.875], [13.877, 3.401, 8.948], [8.962, 6.331, 0.152], [13.02, 8.399, 1.549], [2.529, 12.04, 8.819], [9.911, 12.346, 8.839], [3.249, 5.369, 7.973], [11.661, 13.331, 3.866], [13.227, 10.951, 0.924], [7.061, 4.314, 9.515], [5.022, 11.572, 5.65], [5.795, 4.628, 13.781], [7.827, 3.46, 13.067], [9.055, 5.49, 12.586], [13.151, 13.373, 1.872], [9.152, 6.707, 6.328], [10.13, 9.566, 12.581], [1.45, 3.549, 1.718], [6.647, 6.045, 0.881]], "Sb": [[3.716, 13.74, 4.657], [7.648, 11.185, 5.368], [8.77, 2.264, 0.541], [6.248, 2.05, 2.051], [12.041, 7.385, 3.931], [11.093, 2.435, 5.213], [11.287, 5.381, 11.088], [8.396, 13.697, 6.961], [4.324, 5.649, 4.048], [9.91, 1.895, 7.821], [14.215, 7.403, 7.495], [4.785, 0.784, 8.372], [11.013, 8.601, 7.753], [14.399, 9.301, 11.002], [13.635, 14.531, 12.558], [2.108, 12.394, 11.482], [11.629, 8.235, 10.603], [0.578, 0.048, 2.708], [0.418, 3.799, 5.402], [10.154, 4.572, 1.7], [5.777, 11.999, 13.562], [1.645, 2.767, 12.086], [9.858, 12.735, 14.389], [13.846, 12.596, 7.312], [2.636, 5.987, 1.254], [5.028, 8.192, 1.05], [0.605, 6.722, 10.1], [4.57, 6.214, 12.02], [6.487, 13.307, 9.225], [11.65, 11.405, 5.85], [5.83, 8.14, 3.874], [7.507, 12.443, 2.77], [0.204, 1.732, 14.378], [12.603, 1.076, 8.689], [7.839, 10.919, 11.66], [12.551, 4.278, 0.1], [1.238, 8.828, 13.453], [10.001, 8.7, 0.416]], "Te": [[7.6, 2.05, 10.927], [3.598, 9.468, 4.951], [12.259, 11.13, 13.116], [12.409, 12.041, 9.664], [2.243, 14.65, 0.449], [2.72, 2.711, 3.952], [0.895, 7.984, 2.3], [6.015, 1.075, 5.817], [7.347, 14.207, 14.43], [8.753, 9.953, 8.717], [4.598, 12.642, 2.087], [12.758, 4.979, 7.137], [7.367, 10.096, 0.871], [12.727, 6.992, 13.97], [13.744, 4.299, 2.659], [1.81, 5.65, 13.228], [6.578, 7.308, 7.186], [2.386, 14.259, 7.391], [13.535, 9.78, 4.524], [1.632, 3.124, 7.936], [11.644, 0.157, 0.324], [12.005, 1.916, 11.582], [4.32, 2.781, 0.106], [0.857, 0.373, 10.488], [4.231, 4.017, 10.295], [13.446, 0.897, 5.692], [3.488, 9.796, 11.984], [0.984, 11.415, 14.659], [0.953, 10.398, 7.51], [9.704, 4.681, 8.721], [9.204, 13.353, 11.241], [8.326, 4.322, 4.738], [1.246, 12.284, 4.039], [9.672, 0.351, 3.831], [9.41, 8.309, 4.06], [3.112, 7.698, 9.207], [7.438, 6.808, 11.049], [1.564, 6.478, 5.738], [4.921, 11.069, 8.278], [4.367, 13.987, 11.89], [10.327, 11.543, 2.366]]}}, "structure_relaxed_by_dft": {"cubic_cell_side_angstrom": 14.913, "positions_angstrom": {"Ge": [[5.392, 5.054, 6.633], [2.642, 10.938, 2.364], [7.178, 3.254, 6.858], [13.976, 4.024, 11.825], [6.573, 4.67, 2.899], [13.96, 3.721, 9.285], [9.031, 6.364, 0.031], [13.355, 8.454, 1.677], [2.627, 12.44, 8.935], [9.886, 12.459, 8.769], [3.49, 5.265, 8.347], [11.719, 13.385, 3.876], [13.392, 10.997, 0.782], [7.04, 4.177, 9.593], [5.078, 11.799, 5.708], [5.846, 4.663, 14.022], [7.882, 3.476, 13.26], [9.103, 5.494, 12.648], [13.295, 13.376, 1.914], [9.26, 6.68, 6.347], [10.289, 9.572, 12.57], [1.399, 3.568, 1.861], [6.747, 6.149, 0.879]], "Sb": [[3.779, 13.99, 4.688], [7.687, 11.341, 5.412], [8.916, 2.299, 0.517], [6.423, 2.142, 2.048], [12.303, 7.547, 4.118], [11.235, 2.388, 5.484], [11.337, 5.283, 11.148], [8.417, 13.888, 6.824], [4.448, 5.634, 4.167], [10.035, 1.782, 8.116], [14.512, 7.637, 7.478], [4.88, 1.058, 8.036], [11.079, 8.498, 7.932], [14.691, 9.572, 11.049], [13.767, 14.685, 12.793], [2.267, 12.664, 11.637], [11.868, 8.141, 10.761], [0.418, 0.038, 2.749], [0.461, 3.974, 5.633], [10.21, 4.657, 1.674], [5.947, 12.18, 13.672], [1.512, 2.721, 12.258], [9.965, 12.811, 14.568], [14.103, 12.841, 7.257], [2.708, 5.964, 1.328], [5.105, 8.279, 1.122], [0.681, 7.005, 10.124], [4.477, 6.182, 12.283], [6.526, 13.867, 9.163], [11.951, 11.466, 5.885], [5.856, 8.191, 3.953], [7.518, 12.491, 2.731], [0.118, 1.703, 14.59], [12.84, 1.26, 8.98], [7.876, 10.9, 11.768], [12.677, 4.272, 0.204], [1.388, 9.088, 13.455], [10.326, 8.618, 0.21]], "Te": [[7.656, 2.013, 11.161], [3.649, 9.713, 4.935], [12.371, 11.135, 13.138], [12.414, 12.681, 9.533], [2.192, 14.878, 0.585], [2.592, 2.738, 4.219], [1.074, 8.162, 2.132], [6.151, 0.982, 5.477], [7.535, 14.352, 14.622], [8.865, 9.987, 8.688], [4.603, 12.911, 2.072], [12.885, 5.309, 7.461], [7.404, 10.179, 0.875], [12.756, 7.063, 14.305], [13.862, 4.439, 2.747], [1.739, 5.597, 13.564], [6.693, 7.295, 7.243], [2.453, 14.621, 7.379], [13.851, 9.962, 4.484], [1.517, 3.312, 8.235], [11.809, 14.896, 0.349], [12.097, 1.919, 11.9], [4.388, 2.82, 0.201], [0.747, 0.363, 10.611], [4.245, 3.922, 10.623], [13.596, 0.951, 6.017], [3.656, 10.076, 12.016], [0.903, 11.632, 14.674], [1.074, 10.68, 7.767], [9.699, 4.538, 8.785], [9.229, 13.276, 11.262], [8.524, 4.303, 4.676], [1.226, 12.589, 4.203], [9.934, 0.461, 3.831], [9.639, 8.422, 4.177], [3.296, 7.708, 9.332], [7.422, 6.608, 10.983], [1.617, 6.575, 5.79], [5.065, 11.504, 8.393], [4.533, 14.253, 12.032], [10.361, 11.616, 2.418]]}}, "run_times": ["melt and quench on a learned NEP in LAMMPS, and an anneal on PET-MAD-S 1.6, 6 runs (97 to 102 atoms): 704 to 1,115 s each on 4 vCPUs (AMD EPYC, Intel Xeon).", "r²SCAN+rVV10 relaxation in VASP, 6 runs (97 to 102 atoms): 631 to 1,712 s each on 16 vCPUs (AMD EPYC, Intel Xeon).", "a step, with no result, 4 runs: 82 to 9,772 s each on 16 vCPUs (AMD EPYC).", "r²SCAN+rVV10 elastic constants in VASP, 6 runs (97 to 102 atoms): 834 to 1,940 s each on 16 vCPUs (AMD EPYC, Intel Xeon).", "HSE06 levels in VASP, 4 runs (97 to 102 atoms): 213 to 453 s each on 16 vCPUs (AMD EPYC, Intel Xeon).", "r²SCAN optical spectrum in VASP, 4 runs (97 to 102 atoms): 479 to 791 s each on 16 vCPUs (AMD EPYC, Intel Xeon)."]}